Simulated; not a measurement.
{"material": "MgEr on AlN(0001)", "family": "contacts to nitride semiconductors", "design": {"semiconductor": "AlN", "face": "(0001)", "contact": "MgEr"}, "name": "MgEr on AlN(0001)", "semiconductor": "AlN", "semiconductor_face": "(0001)", "contact": "MgEr", "contact_structure": "relaxed from COD 1524576", "contact_space_group": "Pm-3m", "spin": "none, so any magnetic order is left out", "terminating_element": null, "segregated_element": null, "method": "Periodic cells of alternating semiconductor and contact, each with two interfaces and its own orientation of the contact, which takes the strain. The learned potential PET-MAD chose each cell's endings and arrangement. Our DFT code then relaxed all but the semiconductor's middle in r²SCAN (PAW, 480 eV). A barrier joins r²SCAN's Fermi level to the bulk's HSE06 band edges through the electrostatic potential in that middle, with spin–orbit coupling in the valence edge. It is the named face's, and the interface energy is the mean of that face's and the opposite one's. The interface energy is against the bulk semiconductor and the strained contact, whose strain energy is the learned potential's, at the chemical potentials given, which are in the middle of any range that is left free, and against the pure element for any added atoms. That with no reservoir has each cell at the potentials that favour it least, of those that the two crystals allow. A relaxation has settled once its forces are under 0.12 eV/Å and the next step promises under 0.03 eV, or once they are under 0.35 eV/Å and two steps have gained under 0.03 eV.", "check_against_measurements": {"summary": "This method failed its comparison with measurements on such contacts. Against published electron barriers of 13 contacts on GaN and AlN, it was 1.16 eV off (root mean square), though studies of n-type and p-type layers differ by more than that among themselves. Within one study, the difference between two contacts was 1.00 eV off, which is worse than the 0.42 eV of predicting none. AlGaN₂, BN, most compounds and interface energies are unchecked. That comparison came before the search was made to favour stoichiometric faces, and a rerun of most of its cases was still worse than predicting none. The calculated gaps of GaN and AlN are 3.15 and 5.61 eV, against a measured 3.43 (Liu et al., MRS Proceedings) and 6.02 (Physical Review B 82, 075208, 2010). So these values are this method's, and aren't known to be a real contact's.", "properties": {}}, "known_limit": "Where our DFT code holds a lanthanide's 4f shell in the core, it uses pslibrary's PAW files with an added f projector. That projector was set by agreement with VASP, so a repeat in VASP isn't wholly independent.", "notes": ["on this polar face the barrier is rough, as the potential's slope in the semiconductor's middle is followed in a straight line to the face", "the 4f electrons of Er are held in the core, as for a trivalent atom", "every interface is clean and at 0 K; the search lets the outer 3 to 4 Å of each crystal mix, which for a reactive metal can take up most or all of the contact, as that may be only 11 Å thick", "the search is short and can miss the lowest arrangement, and the barriers have no image lowering or band bending", "the k-mesh is shifted to leave out the zone's centre, so states at a band's very edge aren't sampled; a negative barrier means that the Fermi level lies in the band, and its size is rough", "VASP supplied the band edges' small steps from the k-mesh to the true extrema, and the spin–orbit shift", "the learned potential was given Y in place of Er", "in choosing the cells, any more or less N than a stoichiometric face has was priced at whichever end of the semiconductor's range of chemical potentials favours it least", "the search could add or remove outer atoms, so the element that meets the contact needn't be the one that usually ends this face"], "caution": "Some of these results are doubtful; see the notes after them.", "electron_barrier_eV": 3.03, "hole_barrier_eV": 2.58, "hse06_band_gap_eV": 5.61, "interface_energy_J_per_m2": 1.05, "interface_energy_with_no_reservoir_J_per_m2": 1.1, "values_are": "means over the cells", "cells_without_a_result": 0, "barrier_standard_error_eV": 0.19, "barrier_standard_error_is": "from the 0.27 eV by which such a contact's cells usually scatter", "chemical_potentials_against_the_elements_eV": {"Al": -1.63, "N": -1.63, "Mg": -0.09, "Er": -0.09}, "cells": [{"contact_face": "(111)", "contact_strains_percent": [1.1, 1.1], "area_angstrom2": 25.1, "formula": "Al27Er5Mg4N27", "electron_barrier_eV": 3.08, "hole_barrier_eV": 2.53, "interface_energy_J_per_m2": 1.01, "rough_electron_barrier_at_the_opposite_face_eV": 1.68, "k_mesh": [6, 6, 1], "largest_force_eV_per_angstrom": 0.092, "relaxation_settled": true, "thickest_mixed_layer_angstrom": 2.0, "contact_atoms": 9, "contact_atoms_over_3.6_angstrom_from_the_semiconductors": 3, "structure_from_the_learned_potential": {"lattice_angstrom": [[0.0, 5.38, 0.0], [-4.659, -2.69, 0.0], [1.584, 0.943, 32.913]], "species": ["Mg", "Er", "Mg", "N", "N", "N", "Al", "Al", "Al", "N", "N", "N", "Al", "Al", "Al", "N", "N", "N", "Al", "Al", "Al", "N", "N", "N", "Al", "Al", "Al", "N", "N", "N", "Al", "Al", "Al", "N", "N", "N", "Al", "Al", "Al", "N", "N", "N", "Al", "Al", "Al", "N", "N", "N", "Al", "Al", "Al", "N", "N", "N", "Al", "Al", "Er", "Al", "Er", "Mg", "Er", "Mg", "Er"], "cartesian_positions_angstrom": [[-1.553, 0.89, -13.747], [-0.001, 3.584, -12.206], [-3.104, 3.586, -11.736], [-4.6, 2.651, -10.359], [-1.553, 2.757, -10.358], [-3.167, -0.036, -10.358], [-0.055, 1.773, -9.658], [-3.063, 1.753, -9.657], [-1.541, -0.842, -9.657], [-0.012, 1.786, -7.791], [-3.095, 1.784, -7.79], [-1.552, -0.884, -7.79], [-3.111, -0.005, -7.163], [-4.654, 2.686, -7.163], [-1.554, 2.695, -7.163], [-3.108, -0.002, -5.285], [0.001, -0.002, -5.285], [-1.554, 2.691, -5.285], [-0.001, 1.792, -4.668], [-1.553, 4.483, -4.668], [-3.106, 1.792, -4.668], [0.0, 1.793, -2.781], [-1.553, 4.483, -2.781], [-3.106, 1.793, -2.781], [-3.106, 0.0, -2.193], [0.0, 0.0, -2.193], [-1.553, 2.69, -2.193], [-3.106, 0.0, -0.294], [0.0, 0.0, -0.294], [-1.553, 2.69, -0.294], [0.0, 1.793, 0.294], [-1.553, 4.483, 0.294], [-3.106, 1.793, 0.294], [0.0, 1.793, 2.193], [-1.553, 4.483, 2.193], [-3.106, 1.793, 2.193], [-3.106, 0.0, 2.781], [0.0, 0.0, 2.781], [-1.553, 2.69, 2.781], [-3.107, 0.01, 4.695], [0.008, -0.003, 4.695], [-1.56, 2.685, 4.695], [0.0, 1.794, 5.245], [-1.553, 4.484, 5.238], [-3.106, 1.794, 5.286], [-1.552, 4.484, 7.133], [-3.106, 1.795, 7.269], [-4.657, -0.895, 7.148], [-3.094, -0.058, 7.734], [-1.506, 2.73, 7.733], [-0.057, 5.402, 7.734], [-3.132, -0.008, 9.642], [-1.53, 2.671, 9.64], [-4.652, 2.722, 9.641], [-3.106, 1.794, 9.734], [0.001, 1.796, 10.2], [-1.55, -0.896, 11.002], [-4.631, -0.861, 12.944], [-3.078, 1.838, 13.855], [-1.52, 4.528, 14.635], [-4.628, -0.858, 15.927], [-3.075, 1.831, 17.204], [-1.524, 4.52, 17.986]]}, "structure_relaxed_in_r2scan": {"lattice_angstrom": [[0.0, 5.38, 0.0], [-4.659, -2.69, 0.0], [1.562, 0.927, 32.7]], "species": ["Mg", "Er", "Mg", "N", "N", "N", "Al", "Al", "Al", "N", "N", "N", "Al", "Al", "Al", "N", "N", "N", "Al", "Al", "Al", "N", "N", "N", "Al", "Al", "Al", "N", "N", "N", "Al", "Al", "Al", "N", "N", "N", "Al", "Al", "Al", "N", "N", "N", "Al", "Al", "Al", "N", "N", "N", "Al", "Al", "Al", "N", "N", "N", "Al", "Al", "Er", "Al", "Er", "Mg", "Er", "Mg", "Er"], "cartesian_positions_angstrom": [[-1.557, 0.89, -13.607], [-0.001, 3.587, -12.223], [-3.107, 3.587, -11.735], [-4.603, 2.656, -10.303], [-1.551, 2.756, -10.305], [-3.164, -0.031, -10.303], [-0.05, 1.78, -9.654], [-3.069, 1.757, -9.655], [-1.54, -0.846, -9.655], [-0.013, 1.788, -7.762], [-3.095, 1.785, -7.763], [-1.552, -0.883, -7.763], [-3.111, -0.004, -7.168], [-4.653, 2.688, -7.168], [-1.554, 2.696, -7.168], [-3.106, -0.001, -5.273], [0.001, 0.0, -5.273], [-1.554, 2.691, -5.273], [-0.0, 1.794, -4.676], [-1.553, 4.483, -4.676], [-3.106, 1.793, -4.676], [0.0, 1.793, -2.781], [-1.553, 4.483, -2.781], [-3.106, 1.793, -2.781], [-3.106, 0.0, -2.193], [0.0, 0.0, -2.193], [-1.553, 2.69, -2.193], [-3.106, 0.0, -0.294], [0.0, 0.0, -0.294], [-1.553, 2.69, -0.294], [0.0, 1.793, 0.294], [-1.553, 4.483, 0.294], [-3.106, 1.793, 0.294], [0.0, 1.793, 2.193], [-1.553, 4.483, 2.193], [-3.106, 1.793, 2.193], [-3.106, 0.0, 2.781], [0.0, 0.0, 2.781], [-1.553, 2.69, 2.781], [-3.107, 0.002, 4.676], [0.001, 0.001, 4.676], [-1.552, 2.687, 4.676], [0.001, 1.793, 5.277], [-1.553, 4.482, 5.264], [-3.106, 1.794, 5.279], [-1.553, 4.481, 7.15], [-3.107, 1.795, 7.183], [-4.658, -0.897, 7.175], [-3.091, -0.012, 7.767], [-1.548, 2.707, 7.77], [-0.019, 5.375, 7.77], [-3.142, 0.019, 9.653], [-1.551, 2.648, 9.658], [-4.624, 2.714, 9.658], [-3.107, 1.792, 10.126], [0.002, 1.796, 10.205], [-1.554, -0.896, 10.904], [-4.638, -0.865, 12.921], [-3.095, 1.809, 13.742], [-1.542, 4.5, 14.622], [-4.648, -0.872, 15.879], [-3.089, 1.83, 17.021], [-1.538, 4.52, 17.87]]}}, {"contact_face": "(100)", "contact_strains_percent": [1.1, -2.7], "area_angstrom2": 41.8, "formula": "Al45Er13Mg9N45", "electron_barrier_eV": 2.97, "hole_barrier_eV": 2.63, "interface_energy_J_per_m2": 1.09, "rough_electron_barrier_at_the_opposite_face_eV": 1.77, "k_mesh": [6, 4, 1], "largest_force_eV_per_angstrom": 0.043, "relaxation_settled": true, "thickest_mixed_layer_angstrom": 1.7, "contact_atoms": 22, "contact_atoms_over_3.6_angstrom_from_the_semiconductors": 14, "structure_from_the_learned_potential": {"lattice_angstrom": [[0.0, 5.38, 0.0], [-7.765, -2.69, 0.0], [-3.133, -3.059, 37.687]], "species": ["Mg", "Mg", "Mg", "Er", "Er", "Er", "N", "N", "N", "N", "N", "Al", "Al", "Al", "Al", "Al", "N", "N", "N", "N", "N", "Al", "Al", "Al", "Al", "Al", "N", "N", "N", "N", "N", "Al", "Al", "Al", "Al", "Al", "N", "N", "N", "N", "N", "Al", "Al", "Al", "Al", "Al", "N", "N", "N", "N", "N", "Al", "Al", "Al", "Al", "Al", "N", "N", "N", "N", "N", "Al", "Al", "Al", "Al", "Al", "N", "N", "N", "N", "N", "Al", "Al", "Al", "Al", "Al", "N", "N", "N", "N", "N", "Al", "Al", "Al", "Al", "Al", "N", "N", "N", "N", "N", "Al", "Al", "Al", "Al", "Er", "Al", "Er", "Er", "Er", "Mg", "Mg", "Mg", "Er", "Er", "Er", "Mg", "Mg", "Mg", "Er", "Er", "Er"], "cartesian_positions_angstrom": [[-7.273, -1.621, -14.315], [-2.128, 3.768, -14.304], [-4.696, 1.202, -14.266], [-4.709, -1.494, -12.272], [-1.997, 1.04, -12.171], [-7.394, 1.029, -12.157], [-1.524, 2.604, -10.406], [-0.028, 5.289, -10.4], [-6.198, 0.015, -10.368], [-3.124, 0.026, -10.356], [-4.658, 2.796, -10.242], [-7.732, -0.97, -9.72], [-1.59, 4.415, -9.717], [-6.174, 1.826, -9.648], [-3.142, 1.834, -9.641], [-4.658, -0.803, -9.56], [-1.562, 4.466, -7.826], [-7.756, -0.913, -7.828], [-6.212, 1.793, -7.783], [-3.106, 1.796, -7.779], [-4.659, -0.872, -7.724], [-0.011, 5.371, -7.183], [-1.542, 2.682, -7.18], [-6.23, 0.002, -7.148], [-3.088, 0.003, -7.148], [-4.66, 2.694, -7.149], [-6.222, 0.0, -5.276], [-3.097, 0.0, -5.275], [-4.659, 2.688, -5.276], [-0.005, -0.002, -5.299], [-1.548, 2.688, -5.297], [-0.004, 1.788, -4.667], [-4.66, -0.894, -4.67], [-6.216, 1.795, -4.668], [-1.549, 4.479, -4.667], [-3.102, 1.795, -4.668], [0.0, 1.793, -2.781], [-4.659, -0.897, -2.781], [-6.212, 1.793, -2.781], [-1.553, 4.483, -2.781], [-3.106, 1.793, -2.781], [-6.212, 0.0, -2.193], [-3.106, 0.0, -2.193], [-4.659, 2.69, -2.193], [0.0, 0.0, -2.193], [-1.553, 2.69, -2.193], [-6.212, 0.0, -0.294], [-3.106, 0.0, -0.294], [-4.659, 2.69, -0.294], [0.0, 0.0, -0.294], [-1.553, 2.69, -0.294], [0.0, 1.793, 0.294], [-4.659, -0.897, 0.294], [-6.212, 1.793, 0.294], [-1.553, 4.483, 0.294], [-3.106, 1.793, 0.294], [0.0, 1.793, 2.193], [-4.659, -0.897, 2.193], [-6.212, 1.793, 2.193], [-1.553, 4.483, 2.193], [-3.106, 1.793, 2.193], [-6.212, 0.0, 2.781], [-3.106, 0.0, 2.781], [-4.659, 2.69, 2.781], [0.0, 0.0, 2.781], [-1.553, 2.69, 2.781], [-6.211, -0.0, 4.684], [-3.109, -0.001, 4.686], [-4.664, 2.691, 4.687], [0.002, 0.001, 4.688], [-1.547, 2.688, 4.692], [0.009, 1.792, 5.275], [-4.663, -0.895, 5.266], [-6.214, 1.788, 5.271], [-1.552, 4.487, 5.26], [-3.109, 1.796, 5.254], [-3.115, 1.798, 7.157], [-1.553, 4.493, 7.167], [-6.214, 1.78, 7.18], [-4.66, -0.893, 7.181], [-7.75, -0.898, 7.192], [-1.551, 2.687, 7.722], [-3.107, 0.013, 7.721], [-4.67, 2.692, 7.73], [-7.758, 2.686, 7.759], [-6.204, -0.004, 7.803], [-1.651, 2.712, 9.594], [-4.692, 2.706, 9.652], [-0.0, 5.257, 9.66], [-3.09, 0.048, 9.661], [-6.082, 0.021, 9.723], [-1.583, 4.46, 10.174], [-3.155, 1.829, 10.215], [-4.562, -0.915, 10.28], [-6.196, 1.787, 10.303], [-0.022, 1.761, 10.814], [-2.562, 3.279, 12.454], [-2.755, 0.601, 13.46], [-5.296, 3.36, 13.527], [-7.693, 0.981, 13.706], [-2.659, 3.334, 15.467], [-0.13, 0.917, 15.552], [-5.17, 0.686, 15.624], [-0.075, 3.501, 17.534], [-5.255, 3.4, 17.51], [-2.64, 0.702, 17.548], [-0.062, 0.809, 19.483], [-5.231, 0.715, 19.473], [-2.67, 3.397, 19.513], [-0.065, 3.481, 21.415], [-5.254, 3.414, 21.434], [-2.65, 0.719, 21.442]]}, "structure_relaxed_in_r2scan": {"lattice_angstrom": [[0.0, 5.38, 0.0], [-7.765, -2.69, 0.0], [-3.119, -3.06, 37.34]], "species": ["Mg", "Mg", "Mg", "Er", "Er", "Er", "N", "N", "N", "N", "N", "Al", "Al", "Al", "Al", "Al", "N", "N", "N", "N", "N", "Al", "Al", "Al", "Al", "Al", "N", "N", "N", "N", "N", "Al", "Al", "Al", "Al", "Al", "N", "N", "N", "N", "N", "Al", "Al", "Al", "Al", "Al", "N", "N", "N", "N", "N", "Al", "Al", "Al", "Al", "Al", "N", "N", "N", "N", "N", "Al", "Al", "Al", "Al", "Al", "N", "N", "N", "N", "N", "Al", "Al", "Al", "Al", "Al", "N", "N", "N", "N", "N", "Al", "Al", "Al", "Al", "Al", "N", "N", "N", "N", "N", "Al", "Al", "Al", "Al", "Er", "Al", "Er", "Er", "Er", "Mg", "Mg", "Mg", "Er", "Er", "Er", "Mg", "Mg", "Mg", "Er", "Er", "Er"], "cartesian_positions_angstrom": [[-7.272, -1.599, -14.241], [-2.128, 3.799, -14.233], [-4.691, 1.224, -14.211], [-4.707, -1.469, -12.247], [-1.992, 1.061, -12.141], [-7.389, 1.058, -12.141], [-1.525, 2.595, -10.352], [-0.027, 5.28, -10.347], [-6.196, 0.021, -10.331], [-3.123, 0.032, -10.317], [-4.658, 2.807, -10.211], [-7.728, -0.973, -9.727], [-1.592, 4.411, -9.722], [-6.168, 1.827, -9.652], [-3.148, 1.836, -9.642], [-4.658, -0.798, -9.558], [-1.564, 4.464, -7.799], [-7.754, -0.915, -7.802], [-6.21, 1.794, -7.761], [-3.106, 1.797, -7.756], [-4.659, -0.869, -7.703], [-0.011, 5.369, -7.193], [-1.54, 2.68, -7.189], [-6.23, 0.004, -7.157], [-3.088, 0.005, -7.156], [-4.66, 2.697, -7.16], [-6.22, 0.001, -5.266], [-3.098, 0.001, -5.266], [-4.659, 2.689, -5.268], [-0.004, -0.002, -5.287], [-1.548, 2.688, -5.286], [-0.003, 1.789, -4.677], [-4.659, -0.894, -4.679], [-6.216, 1.795, -4.677], [-1.549, 4.479, -4.677], [-3.102, 1.795, -4.677], [0.0, 1.793, -2.781], [-4.659, -0.897, -2.781], [-6.212, 1.793, -2.781], [-1.553, 4.483, -2.781], [-3.106, 1.793, -2.781], [-6.212, 0.0, -2.193], [-3.106, 0.0, -2.193], [-4.659, 2.69, -2.193], [0.0, 0.0, -2.193], [-1.553, 2.69, -2.193], [-6.212, 0.0, -0.294], [-3.106, 0.0, -0.294], [-4.659, 2.69, -0.294], [0.0, 0.0, -0.294], [-1.553, 2.69, -0.294], [0.0, 1.793, 0.294], [-4.659, -0.897, 0.294], [-6.212, 1.793, 0.294], [-1.553, 4.483, 0.294], [-3.106, 1.793, 0.294], [0.0, 1.793, 2.193], [-4.659, -0.897, 2.193], [-6.212, 1.793, 2.193], [-1.553, 4.483, 2.193], [-3.106, 1.793, 2.193], [-6.212, 0.0, 2.781], [-3.106, 0.0, 2.781], [-4.659, 2.69, 2.781], [0.0, 0.0, 2.781], [-1.553, 2.69, 2.781], [-6.213, -0.002, 4.676], [-3.11, -0.002, 4.676], [-4.665, 2.69, 4.678], [0.0, -0.0, 4.679], [-1.551, 2.687, 4.683], [0.006, 1.79, 5.285], [-4.665, -0.897, 5.276], [-6.216, 1.786, 5.279], [-1.554, 4.485, 5.27], [-3.112, 1.793, 5.264], [-3.12, 1.793, 7.157], [-1.558, 4.488, 7.164], [-6.216, 1.78, 7.175], [-4.664, -0.897, 7.175], [-7.753, -0.902, 7.19], [-1.556, 2.684, 7.738], [-3.113, 0.006, 7.744], [-4.675, 2.691, 7.756], [-7.762, 2.678, 7.779], [-6.206, -0.003, 7.822], [-1.646, 2.705, 9.599], [-4.691, 2.706, 9.662], [-0.001, 5.25, 9.666], [-3.095, 0.036, 9.662], [-6.093, 0.022, 9.726], [-1.585, 4.45, 10.203], [-3.153, 1.82, 10.217], [-4.579, -0.909, 10.332], [-6.185, 1.786, 10.352], [-0.014, 1.746, 10.755], [-2.508, 3.225, 12.442], [-2.738, 0.54, 13.453], [-5.268, 3.395, 13.519], [-7.618, 1.018, 13.633], [-2.614, 3.333, 15.435], [-0.098, 0.96, 15.481], [-5.173, 0.719, 15.571], [-0.052, 3.552, 17.426], [-5.241, 3.44, 17.392], [-2.612, 0.718, 17.452], [-0.04, 0.858, 19.312], [-5.214, 0.743, 19.3], [-2.659, 3.412, 19.324], [-0.053, 3.531, 21.16], [-5.234, 3.438, 21.198], [-2.633, 0.73, 21.208]]}}], "notes_on_the_results": {"notes": ["in all of its cells the two crystals have mixed, so the interface isn't abrupt: the barrier there is that of the mixed layer found, and not of the contact's own crystal and face, and the interface energy includes the heat of that reaction, as far as this thin cell and short search let it go", "the search could add or remove atoms at the chemical potentials given, as if from a reservoir, and the interface energy includes what that gained; had the two crystals been their only source, with pure elements left over, the same cells would give 1.10 J/m², or less if those elements reacted in turn"]}, "run_times": ["structure search with the learned potential PET-MAD, 2 runs (63 to 112 atoms): 229 to 424 s each on 16 vCPUs (AMD EPYC).", "r²SCAN relaxation in our DFT code, 2 runs (63 to 112 atoms): 119 to 137 s each on 16 vCPUs (AMD EPYC, Intel Xeon).", "r²SCAN single point in our DFT code (63 atoms): 129 s on 16 vCPUs (Intel Xeon).", "r²SCAN single point in our DFT code (112 atoms): 108 s on 16 vCPUs (Intel Xeon)."]}